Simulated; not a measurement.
{"formula": "CuFeV4O12", "space_group": "C2", "property": "band gap", "method": {"name": "HSE06, without phonons or spin–orbit coupling", "program": "dft", "known_error": "In our tests on 44 magnetic insulators of 3d metals, HSE06 missed the measured gap, mostly an edge of absorption, by 0.7 eV on average, and was usually too wide."}, "notes": ["Whether the gap is direct is judged in the zone of the magnetic cell, which is twice as large as the crystal's primitive cell and folds its bands.", "HSE06 can hold up moments and open a false gap in a compound that is really a metal, as many with one d electron or a mixed valence are.", "The remaining notes are on the crystal's structure and ground state.", "r²SCAN binds monovalent Cu in oxides too weakly against divalent Cu and the metal, by about 0.1 eV for each Cu atom in our test against measurement. So it makes Cu₂O unstable against CuO and Cu, though the real one is stable.", "r²SCAN+U can choose the wrong magnetic order, or give one to a crystal that really has none."], "caution": "The crystal's structure or ground state is in some doubt; see the notes after the results.", "values": {"band_gap_eV": 1.11, "gap_type": "direct", "least_direct_gap_eV": 1.11, "sizes_of_the_largest_moments_within_atomic_spheres_μB": {"Fe": 4.03}}, "structure": {"cell": {"a": 9.907, "b": 8.884, "c": 5.794, "beta": 110.34}, "sites": [["Cu", "2a", 0, -0.0023, 0], ["Fe", "2b", 0, 0.8227, 0.5], ["V", "4c", 0.2002, 0.4965, 0.4894], ["V", "4c", 0.2062, 0.314, -0.0001], ["O", "4c", 0.1108, 0.8293, 0.8697], ["O", "4c", 0.1191, 0.9877, 0.4141], ["O", "4c", 0.1337, 0.4124, 0.1982], ["O", "4c", 0.141, 0.6744, 0.4713], ["O", "4c", 0.1451, 0.3928, 0.6984], ["O", "4c", 0.1541, 0.1384, 0.9838]], "relaxed_in": "r²SCAN+U (U = 2.5 eV on Fe and 1 eV on V)", "starting_structure": "a calculated one from the Materials Project"}, "ground_state": {"method": "r²SCAN+U", "program": "dft", "energy_above_hull_meV_per_atom": 19, "band_gap_eV": 0.45, "magnetic_order": "antiferromagnetic", "kind_of_order_is_decided_in_this_method": false}, "notes_on_the_results": {"notes": ["The remaining notes are on the crystal's structure and ground state.", "The magnetic order is undecided, since the lowest states are too close to rank with confidence.", "The gap depends on the order: in r²SCAN+U and on the same k-points, another state, with a net moment of 5.0 μB per formula unit, has a gap that is 0.17 eV narrower."]}, "run_times": {"this_property": ["HSE06 single point with band energies (36 atoms, 20 k-points, bands at 6 k-points, spin-polarised): 72 s on 32 vCPUs (AMD EPYC)."]}}